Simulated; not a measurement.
{"property": "adsorption energy", "adsorbate": "SiH3(NMe2)", "adsorbate_name": "(dimethylamino)silane", "adsorbate_formula": "C2H9NSi", "surface": "bare bixbyite In₂O₃(111)", "series": ["Adsorption of the monoaminosilanes on bare bixbyite In₂O₃(111), changing the amino group", "Adsorption of SiH3(NMe2) on bare oxides, changing the oxide", "Adsorption of SiH3(NMe2) on bixbyite In₂O₃(111), changing how the surface is ended"], "definition": "The energy of the slab with one adsorbate, less those of the relaxed clean slab and the free adsorbate, so that a negative one means binding. It has no zero-point, thermal or spin–orbit term.", "method": "Plane-wave PAW DFT, with a dipole correction and Gaussian smearing of 0.01 eV, extrapolated to none. r²SCAN+rVV10 relaxed the slabs at a cutoff of 570 eV with the Γ point. rev-vdW-DF2, RPBE-D3, HSE06-D3 and ωB97M-V are self-consistent single points on those structures, at 510 eV (570 for ωB97M-V). D3 is the dftd3 library's, with zero damping for RPBE and Becke–Johnson damping for HSE06. The free adsorbate is in a box, at Γ, relaxed from a conformer that the learned potential OrbMol chose. The DFT code's cutoffs are the middle of a smooth edge, and its single points have its search for lower electronic states. The slab's runs have no spin, and that with the adsorbate was tested for a magnetic state.", "slab": "The slab was cut from the bulk crystal, with 3 trilayers, of which the lowest is held. Its back is bare and relaxed. Its cell has 72 O and 48 In, and one adsorbate on one side, which is 0.56 per nm².", "search": "The learned potential PET-MAD with D3 and another learned potential proposed poses from 240 starts and 48 further moves. DFT took a few steps in 13 trials, and went on to relax 5. The search was for the whole molecule, and didn't look for its reactions, whose products may lie much lower. Starts were put in contact, so a barrier may lie between the gas and a structure here.", "known_errors": "Against 25 measured energies of small molecules on bare MgO, TiO₂ and ZnO, r²SCAN+rVV10 passed our check. It missed them by 0.12 eV on average (20% of their mean), always binding too strongly, and changes between like cases by 0.08 eV (23%). The other methods' errors in the energies were 9% in rev-vdW-DF2, 17% in RPBE-D3, 24% in HSE06-D3 and 19% in ωB97M-V. None of those adsorbates had Si, so this case counts as unchecked. In 76 adsorptions of molecules on silicon and, less often, its oxide and nitride, mostly weak ones, the mean differences from our values corrected to CCSD(T) were 8% (0.05 eV) for r²SCAN+rVV10, 10% for rev-vdW-DF2, 12% for ωB97M-V, 15% for RPBE-D3 and 17% for HSE06-D3. In 70 random cases, two searches that were at least as thorough as this one differed by over 0.05 eV in five (by up to 1.2 eV, or about 50%), and in a sixth only one of them found a minimum with the molecule whole. So a lower structure is missed in a few per cent or more. In 25 cases, 1.3 to 2 times the area moved the energy by 0.02 eV on average (1%), and 0.19 at most. In 27 cases on nine crystalline faces, a slab half as thick again moved it by 0.01 eV on average (1%) and 0.08 at most, but on rutile TiO₂(110) the thickness moved it by up to 0.3 eV (12%).", "doubts": ["Some of these results are doubtful; see the notes after them."], "adsorption_energy_eV": {"r²SCAN+rVV10": -1.58, "rev-vdW-DF2": -1.15, "RPBE-D3": -0.96, "HSE06-D3": -1.68, "ωB97M-V": -1.6}, "agreement": "The 5 functionals agree on the sign. They span 0.72 eV, or 46% of r²SCAN+rVV10's value.", "lower_product_from_another_start": {"about": "So in r²SCAN+rVV10 the whole adsorbate is at best metastable. The barrier to this wasn't calculated and may be high, and other products may lie lower.", "mesh": "This state may have a partly filled band, so it and the clean slab also had single points with a Γ-centred 3×3 mesh. Those raise its energy in r²SCAN+rVV10 by 0.89 eV (22% of the first value), and give the values here. A rise from filling a band belongs to this coverage, and would be smaller for a more dilute adsorbate.", "binding": "It is split into C2H8NSi (bonded to the surface's In and O) and H (bonded to the surface's O). Within the adsorbate 1 Si–H bond opened.", "energy_from_the_same_zero_eV": {"r²SCAN+rVV10": -3.16, "rev-vdW-DF2": -3.29, "RPBE-D3": -2.9, "HSE06-D3": null, "ωB97M-V": null}, "why_null": {"HSE06-D3": "It was run only on the first mesh, which is too coarse for this state.", "ωB97M-V": "This state may have a partly filled band, which a hybrid with full exchange at long range doesn't suit."}, "the_same_on_the_first_mesh_which_is_too_coarse_eV": {"r²SCAN+rVV10": -4.04, "rev-vdW-DF2": -4.19, "RPBE-D3": -3.78, "HSE06-D3": -3.91, "ωB97M-V": null}}, "in_r²SCAN+rVV10": {"geometry": {"about": "A bond here is a distance within 0.4 Å of the sum of two covalent radii, or 0.3 Å with H.", "binding": "Its Si is bonded to 1 O of the surface; 1 of its H is bonded to 1 In of the surface; its N is bonded to 1 In of the surface.", "bonds_to_the_surface": {"adsorbate Si (which had bonds to 3 H and 1 N) to surface O (which had bonds to 3 In)": {"ang": [1.72], "bond_index_ICOBI": [0.65]}, "adsorbate H (which had bonds to 1 Si) to surface In (which had bonds to 5 O)": {"ang": [1.88], "bond_index_ICOBI": [0.4]}, "adsorbate N (which had bonds to 2 C and 1 Si) to surface In (which had bonds to 5 O)": {"ang": [2.3], "bond_index_ICOBI": [0.39]}}, "height_of_its_lowest_N_over_the_outermost_O_ang": 1.0, "its_most_changed_bonds_free_and_adsorbed_ang": {"Si–H": [[1.483, 1.775], [1.496, 1.491], [1.483, 1.479]], "Si–N": [[1.717, 1.877]], "C–N": [[1.45, 1.468], [1.45, 1.467]]}, "angles_free_and_adsorbed_deg": {"at its bonded N": [[112.9, 120.3, 120.3], [109.2, 115.2, 116.3]]}, "largest_move_in_the_slab_but_for_H_ang": {"O": 0.23}, "shortest_distance_to_its_periodic_images_ang": 9.1}, "parts_of_the_energy_eV": {"straining_the_slab": 0.78, "straining_the_adsorbate": 2.8, "joining_the_two_in_those_shapes": -5.16}, "rVV10's_term_within_the_whole_eV": -0.49, "bader_charges_e": {"net_on_the_adsorbate's_atoms": 0.34, "at_its_closest_bonds_before_and_after": {"adsorbate Si (which had bonds to 3 H and 1 N)": [2.9, 2.97], "surface O (which had bonds to 3 In)": [-1.23, -1.5], "adsorbate H (which had bonds to 1 Si)": [-0.7, -0.56], "adsorbate N (which had bonds to 2 C and 1 Si)": [-1.54, -1.41]}}, "dipole_of_the_free_adsorbate_debye": 1.03, "shift_of_the_vacuum_level_on_adsorption_eV": -0.16, "other_relaxed_structures_on_the_first_mesh": [{"binding": "Its Si is bonded to 1 O of the surface; its N is bonded to 1 In of the surface.", "closest_bonds": ["adsorbate Si (which had bonds to 3 H and 1 N) to surface O (which had bonds to 3 In), 1.82 Å", "adsorbate N (which had bonds to 2 C and 1 Si) to surface In (which had bonds to 5 O), 2.27 Å"], "energy_from_the_same_zero_eV": -1.51}], "structure": {"about": "In Å, from the slab's nearest atom, with z along the outward normal.", "cell_ang": [[14.324, 0.0, 0.0], [-7.162, 12.405, 0.0], [0.0, 0.0, 29.0]], "adsorbate": ["Si -0.84 -0.37 1.45", "H 0.00 -0.19 2.65", "H -0.34 -2.04 1.14", "H -2.10 -1.12 1.74", "C -3.20 1.18 1.85", "N -1.85 1.20 1.28", "C -1.17 2.43 1.72", "H -3.75 2.08 1.57", "H -3.17 1.12 2.95", "H -3.75 0.30 1.48", "H -1.67 3.32 1.31", "H -1.20 2.52 2.82", "H -0.12 2.44 1.42"], "nearest_atoms_of_the_slab": ["O 0.00 0.00 0.00", "In -0.08 -2.14 -0.72", "O 1.62 3.23 0.28", "In -1.79 0.97 -1.00", "O 1.84 -3.04 -0.27", "O -3.51 2.13 -1.26", "O -2.22 -1.21 -1.12", "In 0.12 4.38 -0.70", "O -5.68 3.36 -0.20", "O -0.27 2.41 -1.54", "In 1.59 1.40 -0.85", "O -1.88 4.85 -1.34", "O -0.53 -4.11 -1.37", "In -3.91 4.27 -0.86", "In -5.58 1.45 -1.07", "O -5.68 -0.63 -1.07", "In -4.08 -2.16 -1.04", "O -0.02 6.43 -0.08"]}}, "orbital_levels_from_the_vacuum_eV": {"about": "A thin slab's edges differ from a thick crystal's, and may be those of either face. An empty level within 1.2 eV of the vacuum is left out.", "r²SCAN+rVV10": {"clean_slab_over_the_whole_zone": {"highest_filled": -6.5, "lowest_empty": -5.09}, "free_adsorbate": {"highest_filled": -5.36}, "with_the_adsorbate_on_the_mesh": {"highest_filled": -6.35, "lowest_empty": -4.86, "shares_of_those_on_the_adsorbate": [0.02, 0.02]}}, "HSE06": {"clean_slab_over_the_whole_zone": {"highest_filled": -7.18, "lowest_empty": -4.79}, "free_adsorbate": {"highest_filled": -6.06}, "with_the_adsorbate_on_the_mesh": {"highest_filled": -6.91, "lowest_empty": -4.58, "shares_of_those_on_the_adsorbate": [0.63, 0.02]}}}, "notes_on_the_results": {"doubts": ["It counts as whole, but has 1 Si–H bond stretched by over 18%, and so has gone part of the way to a reaction.", "In the product from another start the highest filled level lies on the slab, and in HSE06 is 1.9 eV above that of the clean one, when both are counted from the vacuum on the slab's far side. That is close to the clean one's gap on the relaxations' mesh (2.4 eV), given that a transfer of charge also shifts the bands. So electrons have probably gone into the slab's conduction band. That energy may then depend more than usual on the coverage and the functional, and a self-trapped state, which could be lower, wasn't searched for."]}, "runs_below": "They are those on the slab with its adsorbate, and any that ran out of memory. The references' had like inputs, and are left out with their warnings. The first steps were stopped after six on purpose, which the DFT code can call a failure.", "run_times": ["relaxations with a learned potential, and not DFT (133 atoms): 31 s on one shared H100.", "search for poses with the learned potential PET-MAD-S 1.6.0 and D3 (133 atoms): 2,249 s on 16 vCPUs (AMD EPYC).", "r²SCAN+rVV10 first steps from several poses in the DFT code, 4 runs (133 atoms): 366 to 803 s each on 8 vCPUs (AMD EPYC).", "r²SCAN+rVV10 relaxation, 5 runs (133 atoms): 93 to 390 s each on 8 vCPUs (AMD EPYC).", "r²SCAN+rVV10 single point, 5 runs (133 atoms): 125 to 502 s each on 16 vCPUs (AMD EPYC, Intel Xeon).", "rev-vdW-DF2 and RPBE single points, 2 runs (133 atoms): 89 to 100 s each on 8 vCPUs (AMD EPYC).", "HSE06 single point, 2 runs (133 atoms): 15 to 18 s each on one H200.", "ωB97M-V single point, 2 runs (133 atoms): 27 to 36 s each on one H200.", "rev-vdW-DF2 single point (133 atoms): 309 s on 16 vCPUs (Intel Xeon).", "RPBE single point (133 atoms): 291 s on 16 vCPUs (Intel Xeon)."]}